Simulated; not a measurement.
{"series": "recombinative desorption, as the cover of the other sites changes (reaction: Cl* + H* → HCl(g); crystal: Si; face: (001)-2×1; a guest atom: with one C atom just under the site; at the two atoms of one dimer (Si–Cl and Si–H))", "what_changes": "the cover of the other sites", "about": "These values are gathered from the members' own records, and the series may have further members that aren't given here. A pair of members is compared in the methods that have both. The methods disagree on it if two put it in opposite orders, each by more than any stated margin, and it's otherwise too close to tell if one is within that margin. Signs are counted likewise. A percentage is null where the mean size is within the margin. Agreement between methods doesn't show that they're right.", "quantities": [{"quantity": "the largest rise on the whole way from the reactants to the products, any desorption included, in eV", "methods_and_checks": [{"for": ["H"], "about": "Plane-wave PAW DFT on slabs in the DFT code, with no zero-point terms. A learned potential proposed the structures, r²SCAN+rVV10 converged them, and any other method is a single point on those. This sort of step missed our check against measurements. Against 6 measured barriers to the desorption of H₂ from Si, Ge and diamond, and of HCl and HBr from Ge, with zero-point terms added and the lowest of our mechanisms for each, r²SCAN+rVV10 was off by 0.33 eV on average (15% of their mean size), and too high in 4. On the same structures the error was 0.34 eV (15%) in HSE06-D3(BJ), 0.43 eV (19%) in rev-vdW-DF2, 0.49 eV (21%) in RPBE. Of 8 differences over 0.3 eV between those cases, r²SCAN+rVV10 had the right sign in 8, and was off by 0.63 eV (39%) on average. Most of the references rest on desorption peaks with an assumed prefactor, and are uncertain by about 15%. The largest misses, on diamond, are each for one mechanism. RPBE has no dispersion term, so can put a state that dispersion binds, as it does a large adsorbed molecule, far too high. The methods' agreement is therefore also counted without it. A value “on a cluster” is a hybrid's on the slab, corrected to the named method on a cluster that is cut from it, and so isn't independent of that hybrid's."}, {"for": ["none"], "about": "Plane-wave PAW DFT on slabs in the DFT code, with no zero-point terms. A learned potential proposed the structures, r²SCAN+rVV10 converged them, and any other method is a single point on those. This sort of step missed our check against measurements. Against 6 measured barriers to the desorption of H₂ from Si, Ge and diamond, and of HCl and HBr from Ge, with zero-point terms added and the lowest of our mechanisms for each, r²SCAN+rVV10 was off by 0.33 eV on average (15% of their mean size), and too high in 4. On the same structures the error was 0.34 eV (15%) in HSE06-D3(BJ), 0.43 eV (19%) in rev-vdW-DF2, 0.49 eV (21%) in RPBE. Of 8 differences over 0.3 eV between those cases, r²SCAN+rVV10 had the right sign in 8, and was off by 0.63 eV (39%) on average. Most of the references rest on desorption peaks with an assumed prefactor, and are uncertain by about 15%. The largest misses, on diamond, are each for one mechanism. RPBE has no dispersion term, so can put a state that dispersion binds, as it does a large adsorbed molecule, far too high. The methods' agreement is therefore also counted without it."}], "members": [{"member": "H", "note": "No saddle was found.", "r²SCAN+rVV10": 3.16, "CCSD(T) on a cluster": 3.14, "HSE06-D3(BJ)": 3.16, "rev-vdW-DF2": 2.9, "RPBE": 2.49, "ωB97M-V on a cluster": 3.24}, {"member": "none", "note": "No saddle was found.", "r²SCAN+rVV10": 3.12, "HSE06-D3(BJ)": 3.11, "rev-vdW-DF2": 2.86, "RPBE": 2.47}], "agreement": {"margin": 0.03, "all methods but CCSD(T) on a cluster and RPBE and ωB97M-V on a cluster": {"on_each_member's_sign": {"agree": 2, "disagree": 0}, "on_each_pair's_order": {"agree": 1, "disagree": 0}}, "all methods": {"on_each_member's_sign": {"agree": 2, "disagree": 0}, "on_each_pair's_order": {"agree": 0, "disagree": 0, "too_close_to_tell": 1}}, "HSE06-D3(BJ) against r²SCAN+rVV10": {"on_each_member's_sign": {"agree": 2, "disagree": 0}, "on_each_pair's_order": {"agree": 1, "disagree": 0}, "mean_difference": -0.005, "mean_absolute_difference_as_percent_of_the_mean_size": 0.2, "mean_absolute_difference_in_changes_between_members_as_percent_of_their_mean_size": 25.0}, "rev-vdW-DF2 against r²SCAN+rVV10": {"on_each_member's_sign": {"agree": 2, "disagree": 0}, "on_each_pair's_order": {"agree": 1, "disagree": 0}, "mean_difference": -0.26, "mean_absolute_difference_as_percent_of_the_mean_size": 8.3, "mean_absolute_difference_in_changes_between_members_as_percent_of_their_mean_size": 0.0}, "RPBE against r²SCAN+rVV10": {"on_each_member's_sign": {"agree": 2, "disagree": 0}, "on_each_pair's_order": {"agree": 0, "disagree": 0, "too_close_to_tell": 1}, "mean_difference": -0.66, "mean_absolute_difference_as_percent_of_the_mean_size": 21.0, "mean_absolute_difference_in_changes_between_members_as_percent_of_their_mean_size": 50.0}}}, {"quantity": "the reaction energy, in eV", "methods_and_checks": [{"for": ["H"], "about": "Plane-wave PAW DFT on slabs in the DFT code, with no zero-point terms. A learned potential proposed the structures, r²SCAN+rVV10 converged them, and any other method is a single point on those. This sort of step missed our check against measurements. Against 6 measured barriers to the desorption of H₂ from Si, Ge and diamond, and of HCl and HBr from Ge, with zero-point terms added and the lowest of our mechanisms for each, r²SCAN+rVV10 was off by 0.33 eV on average (15% of their mean size), and too high in 4. On the same structures the error was 0.34 eV (15%) in HSE06-D3(BJ), 0.43 eV (19%) in rev-vdW-DF2, 0.49 eV (21%) in RPBE. Of 8 differences over 0.3 eV between those cases, r²SCAN+rVV10 had the right sign in 8, and was off by 0.63 eV (39%) on average. Most of the references rest on desorption peaks with an assumed prefactor, and are uncertain by about 15%. The largest misses, on diamond, are each for one mechanism. RPBE has no dispersion term, so can put a state that dispersion binds, as it does a large adsorbed molecule, far too high. The methods' agreement is therefore also counted without it. A value “on a cluster” is a hybrid's on the slab, corrected to the named method on a cluster that is cut from it, and so isn't independent of that hybrid's."}, {"for": ["none"], "about": "Plane-wave PAW DFT on slabs in the DFT code, with no zero-point terms. A learned potential proposed the structures, r²SCAN+rVV10 converged them, and any other method is a single point on those. This sort of step missed our check against measurements. Against 6 measured barriers to the desorption of H₂ from Si, Ge and diamond, and of HCl and HBr from Ge, with zero-point terms added and the lowest of our mechanisms for each, r²SCAN+rVV10 was off by 0.33 eV on average (15% of their mean size), and too high in 4. On the same structures the error was 0.34 eV (15%) in HSE06-D3(BJ), 0.43 eV (19%) in rev-vdW-DF2, 0.49 eV (21%) in RPBE. Of 8 differences over 0.3 eV between those cases, r²SCAN+rVV10 had the right sign in 8, and was off by 0.63 eV (39%) on average. Most of the references rest on desorption peaks with an assumed prefactor, and are uncertain by about 15%. The largest misses, on diamond, are each for one mechanism. RPBE has no dispersion term, so can put a state that dispersion binds, as it does a large adsorbed molecule, far too high. The methods' agreement is therefore also counted without it."}], "members": [{"member": "H", "r²SCAN+rVV10": 3.16, "CCSD(T) on a cluster": 3.14, "HSE06-D3(BJ)": 3.16, "rev-vdW-DF2": 2.9, "RPBE": 2.49, "ωB97M-V on a cluster": 3.24}, {"member": "none", "r²SCAN+rVV10": 3.12, "HSE06-D3(BJ)": 3.11, "rev-vdW-DF2": 2.86, "RPBE": 2.47}], "agreement": {"margin": 0.03, "all methods but CCSD(T) on a cluster and RPBE and ωB97M-V on a cluster": {"on_each_member's_sign": {"agree": 2, "disagree": 0}, "on_each_pair's_order": {"agree": 1, "disagree": 0}}, "all methods": {"on_each_member's_sign": {"agree": 2, "disagree": 0}, "on_each_pair's_order": {"agree": 0, "disagree": 0, "too_close_to_tell": 1}}, "HSE06-D3(BJ) against r²SCAN+rVV10": {"on_each_member's_sign": {"agree": 2, "disagree": 0}, "on_each_pair's_order": {"agree": 1, "disagree": 0}, "mean_difference": -0.005, "mean_absolute_difference_as_percent_of_the_mean_size": 0.2, "mean_absolute_difference_in_changes_between_members_as_percent_of_their_mean_size": 25.0}, "rev-vdW-DF2 against r²SCAN+rVV10": {"on_each_member's_sign": {"agree": 2, "disagree": 0}, "on_each_pair's_order": {"agree": 1, "disagree": 0}, "mean_difference": -0.26, "mean_absolute_difference_as_percent_of_the_mean_size": 8.3, "mean_absolute_difference_in_changes_between_members_as_percent_of_their_mean_size": 0.0}, "RPBE against r²SCAN+rVV10": {"on_each_member's_sign": {"agree": 2, "disagree": 0}, "on_each_pair's_order": {"agree": 0, "disagree": 0, "too_close_to_tell": 1}, "mean_difference": -0.66, "mean_absolute_difference_as_percent_of_the_mean_size": 21.0, "mean_absolute_difference_in_changes_between_members_as_percent_of_their_mean_size": 50.0}}}]}